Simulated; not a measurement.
{"formula": "Zr2CoNi9", "space_group": "P4/mmm", "property": "orbital make-up of the electronic states", "method": {"name": "r²SCAN, with Löwdin's projections of the states", "program": "our DFT code", "known_error": "In our tests on 61 crystals, our DFT code and VASP agreed within 0.05 eV on a centre and 1 point on a share nine times in ten, but another choice of orbitals often changes a share by 10 to 60% of itself, and typically moves a centre by 0.1 eV, or by 0.3 for an early metal's d and 0.7 for a metal's p."}, "notes": ["Our DFT code projects the states on free atoms' orbitals, made orthogonal by Löwdin's method, and our own script averages over energy, so counts and shares are approximate.", "A shell's centre is the mean energy of the middle 80% of its filled states, over all its element's atoms, and its marks are the means around their 10% and 90% points. Its count includes its share of the bonds, so a formally empty shell has one too.", "Energies are from the Fermi level, and states are counted down to −12 eV, or −17 for Zr 4d. A shell may have gaps between its marks, so its centre is a mean and needn't be a level. Weight in a distant band can pull a mark far out, and the centre too.", "Densities of states are of both spins, and are converged to about 5%, except beside narrow peaks and in dips. Those at the Fermi level are averaged over about 0.1 eV, so beside a steep edge they take in its tail.", "The rest of the states lies in shells that aren't named, such as most elements' outer s, or in no orbital, as between the atoms. Most metals' empty p shells aren't projected on, so their neighbours' counts and shares take in part of that weight.", "The remaining notes are on the crystal's structure and ground state.", "r²SCAN puts the magnetic metals Cr, Fe and Co too low in energy beside many of their compounds, so one that has been made can seem unstable, most of all where that element is among its competing phases.", "r²SCAN can give a metal moments that are too large, or that the real one lacks, and can choose the wrong order."], "caution": "The crystal's structure or ground state is in some doubt; see the notes after the results.", "structure": {"cell": {"a": 3.667, "c": 10.822}, "sites": [["Zr", "2g", 0, 0, 0.3247], ["Co", "1a", 0, 0, 0], ["Ni", "1c", 0.5, 0.5, 0], ["Ni", "2e", 0, 0.5, 0.5], ["Ni", "2h", 0.5, 0.5, 0.3276], ["Ni", "4i", 0, 0.5, 0.1512]], "relaxed_in": "r²SCAN", "starting_structure": "a calculated one from the Alexandria database"}, "values": {"filled_shells": {"Zr 4d": {"electrons_per_atom": 3.3, "centre_eV": -3.27, "lower_mark_eV": -5.0, "upper_mark_eV": -1.2}, "Co 3d": {"electrons_per_atom": 7.6, "centre_eV": -3.2, "lower_mark_eV": -5.0, "upper_mark_eV": -0.8}, "Ni 3d": {"electrons_per_atom": 8.8, "centre_eV": -2.18, "lower_mark_eV": -3.8, "upper_mark_eV": -0.9}}, "states_at_the_fermi_level_per_eV_per_atom": 0.74, "mean_states_per_eV_per_atom_in_ranges_from_the_fermi_level": {"−1.5 to 0 eV": 1.44, "−0.3 to 0 eV": 0.6, "0 to 0.3 eV": 0.56, "0 to 1.5 eV": 0.8}, "shares_at_the_fermi_level_percent": {"Ni 3d": 65, "Co 3d": 24, "Zr 4d": 4, "the rest": 7}, "states_at_the_fermi_level_per_eV_per_atom_of_its_element": {"Zr 4d": 0.19, "Co 3d": 2.09, "Ni 3d": 0.65}}, "ground_state": {"method": "r²SCAN", "program": "our DFT code", "energy_above_hull_meV_per_atom": 71, "magnetic_order": "ferromagnetic", "kind_of_order_is_decided_in_this_method": false}, "notes_on_the_results": {"notes": ["Within 1.5 eV of the Fermi level the density of states, per eV and atom and averaged over about 0.1 eV, is highest (2.66) at the lower end of that range. Within 1.5 eV of the Fermi level it is lowest (0.30) at +0.45 eV.", "The remaining notes are on the crystal's structure and ground state.", "The magnetic order is undecided, since the lowest states are too close to rank with confidence."]}, "run_times": {"this_property": ["Our DFT code, r²SCAN single point with density of states (12 atoms, 400 k-points, 1,944-point k-mesh for the density of states, spin-polarised): 38 s on 16 vCPUs (AMD EPYC)."]}}